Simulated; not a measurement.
{"step": "Ti(NH)I4* → Ti(HI)NI3*", "face": "TiN(100)", "about": "Part of a network of reactions for the thermal atomic layer deposition of TiN on itself. In rev-vdW-DF2 it had the lowest surface energy of 6 endings with the film's own formula, of 6 low-index faces that aren't polar, each in its smallest cell. In rev-vdW-DF2's tests of this slab with Cl, CO and an adatom, a finer k-mesh than the energies' moved an energy of adsorption by up to 0.03 eV (1.4%), a wider cell (where the site was the same) by 0.010 eV (0.5%), and more held layers by 0.12 eV (6.2%), where the percentages are of those energies' mean size. Its low work function can bring the program's warning of density in the vacuum, but 7.5 Å more vacuum moved the energies of NH₃, NH₂ and Br by under 0.001 eV (0.1% of their binding). Vibrations are taken on a rigid slab, so by the reduced mass the stretch of a bond to one of its N, other than H's, can be a quarter or more too low.", "method": "Plane-wave PAW DFT in our DFT code. rev-vdW-DF2 made the structures and vibrations, from starts that learned potentials proposed, and r²SCAN+rVV10, optB88-vdW and RPBE are single points on those structures. optB88-vdW is close kin to rev-vdW-DF2, so their agreement shows little, and RPBE has no dispersion, so it binds large fragments too weakly. A star marks what is adsorbed. Each fragment is alone in its cell on a clean face, where a film that grows is crowded and rough. Energies are electronic, with no zero-point energy unless they say so. The slab is Ti48N48, with its lowest 48 atoms held, in a cell of 1.07 nm² by 25 Å, with a dipole correction. Its k-mesh is 2×2 shifted for structures and 3×3 for energies, which are extrapolated from a Gaussian smearing of 0.2 eV. Each energy had a search for lower electronic states. rev-vdW-DF2's also tested for a magnet, and the other methods have spin only where it found one. Wavenumbers are with the slab held still, so by the reduced mass the stretch of a bond to one of its atoms is too low, by up to about half where that atom is much the lighter. Reactants and products are each at their lowest found, and apart, from runs that aren't among those timed here. Atoms count as bonded within 1.22 times the sum of their covalent radii plus 0.1 Å, and hollows of different stacking aren't told apart.", "search": "The learned potential PET-MAD began 36 scans and 80 guesses with the bonds half made, and refined the lowest. Another learned potential climbed from 32 copies of the lowest tops. DFT tried 1 of the lowest paths, and a lower one may exist. Moves between sites and conformers are taken to be faster than the step. One calculator jumped between all these structures, which is the likely cause of any warning on its trajectory's energy.", "known_errors": ["Against 15 barriers of small molecules on Ru, Rh, Ir and NiAl, derived from measurements (three are those of functionals that match molecular beams, one of them RPBE), the mean absolute error was 0.41 eV (46% of the mean size) in rev-vdW-DF2, 0.50 (55%) in r²SCAN+rVV10, 0.35 (39%) in optB88-vdW and 0.16 (18%) in RPBE. On average rev-vdW-DF2 put the 7 from the gas 0.56 eV (77%) too low, the 5 splittings on the surface 0.29 eV (31%) too low and the 3 recombinations 0.28 eV (22%) too high. In rev-vdW-DF2, 29 differences between them of over 0.2 eV (0.87 on average) were 58% off, and 86% had the right sign. So rev-vdW-DF2 missed our pass mark (0.2 eV and 25%, with differences under 50% off and 85% right in sign). RPBE met it. Trends between faces are barely tested. No measured case had a halogen, a precursor or a large ligand, or was on Mo or a silicide.", "In all 26 whole reactions that were checked against tabulated enthalpies (of metal halides, carbonyls and RuO₄), all four methods put the way from the gaseous precursor to the film too far uphill, by a mean 1.6 to 1.9 eV a molecule (47% to 57% of the mean size). Their spread doesn't show this error, and how it's shared among the steps is unknown.", "A random 162 steps were searched again on PET-MAD alone, about three times as hard and from another seed. In rev-vdW-DF2 its top was over 0.1 eV lower (about 14% of a typical barrier) in 24, and that much higher in 11. Only 10 of the lower ones were converged saddles that lead to the products, and those were at most 0.5 eV lower.", "As a test of the program alone, VASP made r²SCAN+rVV10 single points on the same structures for 1099 steps of smaller fragments without spin. Its barriers differed from our DFT code's by a mean 0.004 eV (0.6% of their mean size), and by at most 0.03."], "outcome": "On the lowest proposed path DFT couldn't converge this step's saddle, so the barrier is only an estimate, which may be too high or too low. The top is no stationary point: DFT relaxed it with its reacting coordinates held where PET-MAD's path was highest, and with springs on any other bond within the adsorbate that was about to part. ", "reaction_energy_eV": {"rev-vdW-DF2": 1.25, "r²SCAN+rVV10": 1.35, "optB88-vdW": 1.26, "RPBE": 1.16, "range": "0.19 eV, 15% of their mean size (0.10 eV without RPBE)", "signs": "agree"}, "in_rev-vdW-DF2": {"apart": {"Ti(NH)I4*": "Ti to 1 N and 3 Ti; I to 1 Ti (×3); N to 1 Ti", "Ti(HI)NI3*": "Ti to 1 N and 4 Ti; I to 1 Ti (×3); N to 1 Ti"}, "at_the_top": {"bonds_to_the_slab_Å": {"Ti1–Ti(s)": [3.35], "I2–Ti(s)": [3.35], "I3–Ti(s)": [3.11], "I5–Ti(s)": [3.0], "N6–N(s)": [1.44], "N6–Ti(s)": [2.12, 2.19]}, "own_bonds_Å": {"Ti1–I2": 2.81, "Ti1–I3": 2.73, "Ti1–I4": 3.04, "Ti1–I5": 2.84, "Ti1–N6": 1.95, "I4–H7": 1.75}, "bader_charge_e": -1.32, "bader_charges_e": {"Ti1": 1.47, "I2": -0.58, "I3": -0.57, "I4": -0.25, "I5": -0.57, "N6": -0.98, "H7": 0.16}, "work_function_eV": {"clean": 3.17, "with_it": 4.49}, "d_band_centre_of_the_bonded_atoms_when_clean_eV": 0.79, "moment_of_the_cell_μB": 1.3, "largest_move_of_a_slab_atom_Å": 0.16, "wavenumbers_cm-1": "169i 8 15 25 45 55 56 64 68 71 75 99 133 188 212 290 364 443 523 685 1042"}}, "run_times": ["a search for a fragment's poses with the learned potential PET-MAD (103 atoms): 749 s on 16 vCPUs (Intel Xeon).", "a search for a step's saddles with the learned potential PET-MAD (103 atoms): 2,711 s on 16 vCPUs (Intel Xeon).", "rev-vdW-DF2 search for a saddle and its ends in our DFT code, with the learned potential PET-MAD choosing the steps, 2 runs (103 atoms): 369 to 5,994 s each on 16 vCPUs (AMD EPYC, Intel Xeon).", "rev-vdW-DF2 relaxation of a slab in our DFT code (96 atoms): 72 s on 16 vCPUs (Intel Xeon).", "rev-vdW-DF2 single point on a slab in our DFT code, with a search for lower electronic states, 2 runs (96 atoms): 53 to 339 s each on 16 vCPUs (AMD EPYC, Intel Xeon).", "r²SCAN+rVV10 single point on a slab in our DFT code, with a search for lower electronic states (96 atoms): 141 s on 16 vCPUs (AMD EPYC).", "optB88-vdW single point on a slab in our DFT code, with a search for lower electronic states (96 atoms): 53 s on 16 vCPUs (AMD EPYC).", "RPBE single point on a slab in our DFT code, with a search for lower electronic states (96 atoms): 125 s on 16 vCPUs (Intel Xeon).", "searches for saddles and their ends with a learned potential, and not DFT (103 atoms): 25 s on one shared H100.", "rev-vdW-DF2 single point on a slab in our DFT code, with a search for lower electronic states (103 atoms): 231 s on 32 vCPUs (Intel Xeon).", "r²SCAN+rVV10 single point on a slab in our DFT code, with a search for lower electronic states (103 atoms): 430 s on 32 vCPUs (Intel Xeon).", "optB88-vdW single point on a slab in our DFT code, with a search for lower electronic states (103 atoms): 554 s on 32 vCPUs (Intel Xeon).", "RPBE single point on a slab in our DFT code, with a search for lower electronic states (103 atoms): 201 s on 32 vCPUs (Intel Xeon).", "rev-vdW-DF2 force constants of an adsorbate by finite differences in our DFT code, 2 runs (103 atoms): 801 to 1,060 s each on 16 vCPUs (AMD EPYC, Intel Xeon)."]}